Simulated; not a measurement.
{"material": "amorphous SiO₂/largely crystalline HfO₂ with an oxide layer of 75% La and 25% Ba", "family": "dipole layers between amorphous silica and largely crystalline hafnia", "design": {"dopant": "La", "codopant": "Ba", "share": 25}, "added_cations_1e14_per_cm2": {"Ba": 1.81, "La": 5.44}, "method": "Learned potentials made this structure. NEP89 quenched the two films, and PET-MAD relaxed them, and then, with every mass set to 25 u, melted the middle of the stack at 5000 K, held it at 3200 K for 4.5 ps, cooled it to 1400 K in 9 ps and then to 100 K, and relaxed it. r²SCAN at 500 eV (PAW, Γ point, dipole correction) then relaxed it for up to 12 steps, towards 0.12 eV/Å. Atoms tagged 0 stayed where the potentials put them, and those tagged 2 moved as one body. The undoped stacks' and crystalline oxides' values were calculated beforehand in the DFT code, with the same PAW files. A threshold shift is the vacuum step of a blank, which is the same stack with a layer of HfO₂, less this stack's.", "check_against_measurements": "This method missed its check: for six elements, differences between mean shifts were 0.32 V off, where 0.25 was allowed and predicting no change gives 0.44. That supports a large change's direction, and not its size. The other quantities are unchecked. No measured shift was compared for Ba.", "limits": "There is no silicon channel, gate metal or fixed charge, and the layer was put at the interface by hand. The potentials have no explicit long-range electrostatics. PET-MAD's energies favour large dipoles more than r²SCAN's do, so it probably exaggerates differences between layers. The slab's free faces can set its gap. The melt's height is fixed by an assumed volume for each oxide, which the added thickness mostly repeats.", "note": "This is one small glass. Its step scatters from glass to glass by 0.6 to 1.2 V, depending on the layer, so only the mean of many is a prediction. A state's shares are as the DFT code divides it among the atoms, and another division would give other shares.", "zero_of_the_shifts": "The blank only adds HfO₂ to HfO₂, which should shift nothing, yet its vacuum step lies 0.26 ± 0.05 V from that of the stack with no layer, for an unknown cause. So the zero of these shifts is unsure by about that much, and those from the blank were mostly more negative than the measured ones.", "threshold_shift_of_all_cells_V": {"mean": -0.888, "standard_error": 0.074, "cells": 128, "mean_from_the_stack_with_no_layer": -0.624}, "r2SCAN": {"vacuum_step_hafnia_less_silica_eV": -0.871, "slab_gap_eV": 4.156, "highest_filled_state_shares": {"Si": 0.01, "O": 0.94, "Hf": 0.02, "La": 0.03, "Ba": 0.01}, "lowest_empty_state_shares": {"Si": 0.01, "O": 0.43, "Hf": 0.49, "La": 0.07, "Ba": 0.01}, "threshold_shift_V": -0.521, "largest_force_left_eV_per_angstrom": 0.062, "dopants": {"Ba": {"effective_coordination_number": 5.46, "oxygen_bond_angstrom": 2.706, "share_of_its_oxygens_on_Si": 0.18, "share_of_its_oxygens_on_Hf": 0.73}, "La": {"effective_coordination_number": 5.23, "oxygen_bond_angstrom": 2.402, "share_of_its_oxygens_on_Si": 0.29, "share_of_its_oxygens_on_Hf": 0.71}}, "Si_O_Si_bridges": 45, "oxygens_on_one_Si": 6, "O_O_bonds": 0}, "structure_from_the_learned_potentials": {"cell_angstrom": [10.5, 10.5, 29.0], "elements": "Si O O O O O O O O O Si Si O Si O O O O O Si O O Si Si Si O O Si O O O O O Si Si Si Si O O O Si O Si O O Si O Si O O O O O O O Si Si O O Si O Si Si O O Si O O O O O Si Hf Hf O Hf Hf O O O Hf O Hf O O O O O O O O O O O Hf Hf O O O O O O O O O O O Hf O O O Hf O Hf Hf O Hf O O Hf O Hf Hf O O Hf O O Hf O O Hf Hf O Hf O O O Hf O Hf O O Hf O O La O Ba O O O O La O La O Ba O La O La La", "tags": "0100100000001111101000011001101000111101010101101010101100100110000111101112121222122222222111221122211212211212121112121222111221112121111212211111111111111111111", "positions_angstrom": [[1.001, 0.464, 6.026], [0.768, 9.196, 9.683], [0.733, 9.462, 5.4], [10.414, 1.648, 5.685], [2.813, 8.553, 11.3], [9.079, 9.995, 8.364], [3.467, 5.588, 7.239], [7.79, 6.24, 5.038], [2.524, 7.428, 5.413], [0.857, 7.606, 7.351], [3.625, 1.691, 6.49], [9.263, 5.832, 5.621], [0.978, 2.167, 12.655], [4.143, 9.447, 11.438], [6.151, 1.61, 12.18], [8.717, 2.01, 12.455], [7.152, 6.633, 11.5], [1.061, 4.887, 7.588], [0.379, 7.672, 11.776], [0.24, 6.236, 7.981], [2.949, 3.075, 6.977], [9.174, 3.035, 7.718], [0.988, 7.881, 5.749], [7.87, 5.245, 11.021], [3.515, 2.916, 10.461], [4.939, 6.402, 5.09], [7.831, 2.153, 5.66], [1.06, 1.278, 11.325], [1.304, 5.242, 12.196], [4.55, 7.909, 7.17], [4.806, 2.162, 9.73], [6.599, 3.22, 7.718], [0.977, 0.293, 7.632], [2.572, 4.368, 7.851], [7.434, 2.426, 11.61], [0.06, 10.443, 8.918], [0.366, 6.125, 11.252], [7.438, 8.974, 10.214], [10.41, 6.859, 5.029], [6.131, 10.149, 14.001], [3.802, 6.824, 6.205], [7.736, 2.376, 9.987], [9.294, 2.764, 6.094], [7.927, 4.86, 9.448], [5.089, 1.95, 5.822], [6.394, 7.84, 10.721], [2.913, 4.034, 9.397], [7.906, 3.385, 8.695], [3.802, 3.58, 11.883], [3.947, 0.714, 7.724], [3.992, 0.087, 12.584], [9.305, 6.053, 7.245], [10.495, 1.118, 10.066], [6.349, 5.993, 7.2], [2.433, 1.675, 10.559], [5.283, 0.838, 13.354], [7.565, 9.588, 8.694], [6.233, 4.165, 5.264], [9.376, 5.461, 11.594], [6.339, 5.727, 5.594], [6.504, 0.295, 8.468], [4.979, 0.726, 8.974], [1.234, 8.899, 11.196], [2.498, 0.951, 5.578], [7.126, 8.416, 7.675], [6.422, 2.822, 6.131], [9.533, 4.225, 5.369], [0.327, 6.237, 9.614], [5.625, 7.173, 9.48], [5.371, 8.418, 11.83], [4.556, 10.042, 10.002], [5.906, 7.376, 7.906], [3.253, 5.095, 17.891], [8.874, 3.076, 19.759], [0.099, 9.519, 20.349], [8.826, 7.039, 23.543], [7.157, 5.269, 17.725], [1.822, 8.294, 21.958], [3.008, 6.604, 19.416], [1.825, 0.319, 22.153], [3.574, 9.706, 22.442], [5.324, 8.294, 21.96], [3.417, 7.939, 16.099], [0.078, 5.89, 23.966], [3.574, 3.083, 23.913], [8.825, 5.567, 22.157], [0.075, 8.329, 23.915], [5.323, 3.043, 21.957], [7.071, 3.082, 23.912], [7.074, 8.332, 23.918], [3.576, 0.642, 23.967], [6.585, 1.196, 16.283], [3.607, 3.842, 19.926], [7.236, 1.794, 20.006], [3.575, 4.454, 22.442], [0.075, 9.704, 22.445], [3.904, 3.959, 16.254], [0.047, 4.244, 20.387], [0.075, 3.081, 23.911], [7.074, 0.642, 23.971], [1.825, 3.044, 21.957], [2.07, 1.233, 19.039], [5.147, 5.89, 18.009], [3.575, 5.892, 23.969], [2.132, 9.036, 15.147], [8.824, 8.294, 21.96], [5.327, 0.318, 22.153], [0.183, 0.336, 18.623], [4.476, 7.027, 14.782], [5.324, 5.568, 22.154], [10.453, 1.758, 20.095], [7.074, 9.704, 22.447], [0.533, 1.087, 16.581], [1.826, 7.039, 23.54], [5.606, 2.961, 19.795], [9.076, 3.105, 15.333], [3.448, 10.411, 18.441], [8.824, 0.318, 22.158], [3.464, 0.809, 16.567], [5.325, 1.789, 23.54], [0.014, 7.081, 19.349], [8.824, 1.79, 23.542], [5.324, 7.039, 23.543], [7.073, 5.893, 23.967], [4.924, 1.319, 18.658], [1.608, 3.024, 19.874], [7.607, 6.915, 18.882], [0.075, 0.642, 23.967], [1.826, 1.791, 23.54], [8.499, 8.563, 15.052], [8.988, 4.259, 18.018], [1.678, 8.014, 19.839], [7.073, 4.455, 22.442], [7.507, 6.011, 15.991], [0.076, 4.455, 22.441], [9.173, 9.411, 18.21], [7.071, 4.354, 20.248], [1.688, 9.231, 18.175], [8.877, 8.182, 19.826], [1.827, 5.569, 22.15], [10.374, 3.031, 16.755], [3.571, 8.333, 23.912], [8.824, 3.043, 21.958], [4.939, 2.188, 16.526], [1.505, 3.872, 18.026], [4.53, 1.93, 14.351], [6.725, 7.611, 14.375], [1.23, 3.525, 15.071], [8.464, 0.545, 14.687], [6.065, 3.457, 17.873], [7.207, 4.061, 11.899], [2.328, 6.407, 16.698], [3.525, 9.37, 20.236], [10.001, 3.778, 13.414], [1.041, 10.272, 12.05], [2.056, 0.73, 14.754], [4.558, 8.85, 17.586], [10.091, 7.381, 16.572], [9.147, 1.719, 18.067], [3.141, 4.347, 13.937], [7.122, 9.286, 20.248], [5.274, 7.567, 19.642], [7.192, 0.276, 18.274]]}, "structure_after_r2SCAN": {"cell_angstrom": [10.5, 10.5, 29.0], "elements": "Si O O O O O O O O O Si Si O Si O O O O O Si O O Si Si Si O O Si O O O O O Si Si Si Si O O O Si O Si O O Si O Si O O O O O O O Si Si O O Si O Si Si O O Si O O O O O Si Hf Hf O Hf Hf O O O Hf O Hf O O O O O O O O O O O Hf Hf O O O O O O O O O O O Hf O O O Hf O Hf Hf O Hf O O Hf O Hf Hf O O Hf O O Hf O O Hf Hf O Hf O O O Hf O Hf O O Hf O O La O Ba O O O O La O La O Ba O La O La La", "tags": "0100100000001111101000011001101000111101010101101010101100100110000111101112121222122222222111221122211212211212121112121222111221112121111212211111111111111111111", "positions_angstrom": [[1.001, 0.464, 6.026], [0.751, 9.186, 9.656], [0.733, 9.462, 5.4], [10.414, 1.648, 5.685], [2.8, 8.468, 11.205], [9.079, 9.995, 8.364], [3.467, 5.588, 7.239], [7.79, 6.24, 5.038], [2.524, 7.428, 5.413], [0.857, 7.606, 7.351], [3.625, 1.691, 6.49], [9.263, 5.832, 5.621], [1.053, 2.158, 12.614], [4.151, 9.326, 11.335], [6.294, 1.416, 11.926], [8.86, 1.874, 12.305], [7.127, 6.547, 11.49], [1.061, 4.887, 7.588], [0.335, 7.718, 11.771], [0.24, 6.236, 7.981], [2.949, 3.075, 6.977], [9.174, 3.035, 7.718], [0.988, 7.881, 5.749], [7.894, 5.19, 11.016], [3.558, 2.929, 10.445], [4.939, 6.402, 5.09], [7.831, 2.153, 5.66], [1.114, 1.287, 11.278], [1.338, 5.307, 12.119], [4.55, 7.909, 7.17], [4.832, 2.154, 9.707], [6.599, 3.22, 7.718], [0.977, 0.293, 7.632], [2.572, 4.368, 7.851], [7.565, 2.308, 11.513], [0.059, 10.443, 8.909], [0.362, 6.179, 11.226], [7.441, 8.913, 10.199], [10.41, 6.859, 5.029], [6.412, 9.927, 13.69], [3.802, 6.824, 6.205], [7.814, 2.318, 9.904], [9.294, 2.764, 6.094], [7.924, 4.85, 9.44], [5.089, 1.95, 5.822], [6.405, 7.762, 10.687], [2.924, 4.037, 9.388], [7.906, 3.385, 8.695], [3.87, 3.612, 11.843], [3.947, 0.714, 7.724], [4.116, -0.037, 12.485], [9.305, 6.053, 7.245], [10.535, 1.13, 10.037], [6.349, 5.993, 7.2], [2.486, 1.674, 10.521], [5.525, 0.631, 13.144], [7.565, 9.588, 8.694], [6.233, 4.165, 5.264], [9.38, 5.514, 11.562], [6.339, 5.727, 5.594], [6.504, 0.295, 8.468], [4.979, 0.713, 8.968], [1.241, 8.889, 11.157], [2.498, 0.951, 5.578], [7.126, 8.416, 7.675], [6.422, 2.822, 6.131], [9.533, 4.225, 5.369], [0.315, 6.285, 9.598], [5.636, 7.094, 9.456], [5.331, 8.281, 11.751], [4.553, 9.967, 9.921], [5.906, 7.376, 7.906], [3.522, 4.918, 17.56], [9.169, 2.861, 19.388], [0.412, 9.329, 19.919], [9.137, 6.837, 23.125], [7.455, 5.063, 17.352], [2.133, 8.091, 21.541], [3.31, 6.446, 19.006], [2.136, 0.116, 21.735], [3.886, 9.503, 22.024], [5.635, 8.091, 21.543], [3.614, 7.831, 15.776], [0.389, 5.687, 23.548], [3.886, 2.88, 23.496], [9.136, 5.364, 21.739], [0.386, 8.127, 23.497], [5.634, 2.84, 21.539], [7.382, 2.879, 23.495], [7.385, 8.129, 23.5], [3.887, 0.44, 23.549], [6.839, 0.94, 15.94], [3.91, 3.675, 19.544], [7.506, 1.616, 19.661], [3.886, 4.252, 22.024], [0.386, 9.502, 22.027], [4.116, 3.77, 15.923], [0.349, 4.029, 19.98], [0.386, 2.878, 23.494], [7.385, 0.44, 23.554], [2.136, 2.842, 21.539], [2.372, 1.02, 18.645], [5.456, 5.64, 17.663], [3.886, 5.689, 23.552], [2.338, 8.872, 14.761], [9.135, 8.091, 21.543], [5.638, 0.115, 21.735], [0.476, 0.171, 18.193], [4.585, 6.825, 14.434], [5.635, 5.366, 21.736], [10.762, 1.546, 19.704], [7.385, 9.502, 22.029], [0.846, 1.034, 16.208], [2.137, 6.836, 23.123], [5.903, 2.797, 19.396], [9.221, 2.831, 15.093], [3.766, 10.225, 18.073], [9.135, 0.115, 21.74], [3.771, 0.575, 16.207], [5.636, 1.587, 23.123], [0.33, 6.895, 18.926], [9.136, 1.587, 23.124], [5.635, 6.837, 23.125], [7.384, 5.69, 23.549], [5.197, 1.158, 18.313], [1.914, 2.804, 19.486], [7.923, 6.74, 18.439], [0.386, 0.439, 23.55], [2.137, 1.588, 23.122], [8.82, 8.312, 14.663], [9.291, 4.098, 17.666], [1.981, 7.848, 19.429], [7.384, 4.252, 22.024], [7.808, 5.764, 15.589], [0.387, 4.252, 22.024], [9.486, 9.22, 17.771], [7.379, 4.182, 19.825], [2.027, 9.022, 17.726], [9.2, 7.993, 19.394], [2.138, 5.366, 21.733], [10.61, 2.969, 16.432], [3.882, 8.13, 23.494], [9.135, 2.841, 21.541], [5.232, 1.996, 16.167], [1.815, 3.694, 17.691], [4.849, 1.736, 14.121], [6.963, 7.466, 14.149], [1.164, 3.937, 14.93], [8.826, 0.32, 14.412], [6.402, 3.244, 17.461], [7.346, 3.942, 11.879], [2.61, 6.219, 16.294], [3.823, 9.17, 19.842], [10.02, 3.766, 13.272], [1.13, 10.275, 11.999], [2.352, 0.593, 14.42], [4.892, 8.66, 17.2], [10.406, 7.096, 16.17], [9.404, 1.516, 17.723], [3.229, 4.678, 13.843], [7.439, 9.073, 19.841], [5.6, 7.378, 19.238], [7.476, 0.095, 17.934]]}, "run_times": ["melt and quench of 2 cells with the learned potential PET-MAD, 64 runs (163 atoms): 2,052 to 6,384 s each on 4 vCPUs (AMD EPYC, Intel Xeon).", "r²SCAN relaxation, 128 runs (163 atoms): 150 to 1,364 s each on 16 vCPUs (AMD EPYC, Intel Xeon).", "HSE06 single point, 4 runs (163 atoms): 572 to 714 s each on 16 vCPUs (AMD EPYC)."]}